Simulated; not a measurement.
{"formula": "Ba2LaPt4Sn3", "space_group": "P-4m2", "property": "relaxed structure and formation energy", "method": {"name": "r²SCAN", "program": "our DFT code", "known_error": "On alloys and other crystals with few anions or none in our tests, it missed measured formation enthalpies by 0.05 eV per atom and volumes by 1.5% on average. Its competing phases and elements may have used any of our builds. Put on one zero, their energies agreed within 0.13 meV per atom in nine of ten, but about one magnetic run in fifty ended in another state."}, "notes": ["A learned potential took the relaxation's first steps, and DFT finished it. No distortion of lower symmetry was looked for, except any that an order of spins or orbitals brings, so the crystal may be unstable against one.", "The values with spin–orbit coupling rest on a further run, with no atom moved. All the others leave it out. In our tests on six compounds, our DFT code and VASP differed by 0.01 eV per atom on average in the coupling's effect on the formation energy.", "The hull is built from a list of measured and predicted phases of these elements, in the same method. Most of those were relaxed by a learned potential and then loosely by DFT, which in a few left the potential's cell as it was.", "In our tests the cohesive energies of 22 transition metals missed by 0.4 eV per atom on average, and a compound carries its elements' errors in proportion.", "The states at the Fermi level are averaged over about 0.1 eV.", "A label such as Pt1 counts that element's sites, in the structure's order.", "Our list of phases has no other structure of this formula, so none was compared.", "r²SCAN puts grey tin, the reference for Sn, about 0.1 eV per atom too far below white tin, the metal (against the real difference in Mehl et al., arXiv:2010.07168). So a metal's formation energy can be about 0.1 eV too high for each Sn atom, as our fit to measured intermetallics also finds, with a wide scatter. That changes its energy above the hull only where elemental Sn is a competing phase."], "values": {"formation_energy_eV_per_atom": -0.926, "energy_above_hull_meV_per_atom": 77, "cohesive_energy_eV_per_atom": 4.98, "band_gap_eV": 0.0, "states_at_fermi_level_per_eV_per_atom": 0.49, "unenhanced_sommerfeld_coefficient_mJ_per_K2_per_mol_of_atoms": 1.17, "density_g_per_cm3": 10.04, "volume_Å3_per_atom": 25.65, "magnetic_order": "none", "formation_energy_with_spin_orbit_eV_per_atom": -0.893, "band_gap_with_spin_orbit_eV": 0.0, "states_at_fermi_level_with_spin_orbit_per_eV_per_atom": 0.5, "dimensions_of_bonding": 3, "is_polar": false, "nearest_neighbours_Å": {"Pt–Sn": 2.69, "La–Pt": 2.88, "Ba–Pt": 3.49}, "neighbours": {"Ba": "8 Pt (4 at 3.49 and 4 at 3.69 Å), 7 Sn (4 at 3.64, 1 at 3.79 and 2 at 3.84 Å) and 2 La at 3.84 Å", "La": "4 Pt at 2.88 Å, 4 Sn at 3.41 Å and 4 Ba at 3.84 Å [distorted cuboctahedron]", "Pt1 and Pt2": "4 Sn at 2.72 Å, 4 Pt at 3.41 Å and 4 Ba at 3.49 Å", "Pt3": "3 Sn (1 at 2.69 and 2 at 2.88 Å), 2 La at 2.88 Å and 4 Ba at 3.69 Å", "Sn1": "4 Pt at 2.88 Å, 4 La at 3.41 Å and 4 Ba at 3.84 Å [distorted cuboctahedron]", "Sn2": "5 Pt (1 at 2.69 and 4 at 2.72 Å) and 5 Ba (4 at 3.64 and 1 at 3.79 Å)"}, "lowest_mixture_of_other_formulas": [{"formula": "BaPtSn", "space_group": "P2_13", "share_of_atoms": 0.6, "formation_energy_eV_per_atom": -0.963, "structure_is_by_analogy": true}, {"formula": "LaPt2Sn2", "space_group": "P2_1/c", "share_of_atoms": 0.219, "formation_energy_eV_per_atom": -0.991, "structure_is_by_analogy": true}, {"formula": "La7Pt16", "space_group": "I-42m", "share_of_atoms": 0.144, "formation_energy_eV_per_atom": -1.148, "structure_is_by_analogy": true}, {"formula": "LaPtSn", "space_group": "P-62m", "share_of_atoms": 0.037, "formation_energy_eV_per_atom": -1.159, "structure_is_from": "the Materials Project"}], "energy_above_that_mixture_meV_per_atom": 77}, "structure": {"cell": {"a": 4.819, "c": 11.045}, "sites": [["Ba", "2g", 0, 0.5, 0.2711], ["La", "1a", 0, 0, 0], ["Pt", "1c", 0.5, 0.5, 0.5], ["Pt", "1d", 0, 0, 0.5], ["Pt", "2g", 0, 0.5, 0.8574], ["Sn", "1b", 0.5, 0.5, 0], ["Sn", "2g", 0, 0.5, 0.6141]], "relaxed_in": "r²SCAN", "before_relaxation": {"source": "a calculated one from the Alexandria database", "space_group": "P-4m2", "cell": {"a": 4.842, "c": 11.163}, "sites": [["Ba", "2g", 0, 0.5, 0.2716], ["La", "1a", 0, 0, 0], ["Pt", "1c", 0.5, 0.5, 0.5], ["Pt", "1d", 0, 0, 0.5], ["Pt", "2g", 0, 0.5, 0.8576], ["Sn", "1b", 0.5, 0.5, 0], ["Sn", "2g", 0, 0.5, 0.6147]]}}, "notes_on_the_results": {"notes": ["The formation energy is relative to bcc Ba, double hcp La, fcc Pt and grey Sn.", "No lower state came from starting with parallel spins."]}, "run_times": {"relaxation_and_ground_state": ["The learned potential PET-MAD, first guess at the structure, which DFT may not use (10 atoms): 14 s on 4 vCPUs (AMD EPYC).", "Our DFT code, r²SCAN single point, 5 runs (10 atoms): from 24 s (128 k-points, light settings) to 58 s (384 k-points) on 4 vCPUs (Intel Xeon), summing to 3.4 min.", "Our DFT code, r²SCAN relaxation (10 atoms, 144 k-points, 6 steps): 73 s on 4 vCPUs (Intel Xeon).", "Our DFT code, r²SCAN single point with band energies (10 atoms, 192 k-points, bands at 101 k-points): 38 s on 16 vCPUs (Intel Xeon).", "Our DFT code, r²SCAN single point with density of states (10 atoms, 72 k-points, 576-point k-mesh for the density of states): 19 s on 4 vCPUs (AMD EPYC).", "Our DFT code, r²SCAN+SOC single point with density of states (10 atoms, 72 k-points, 576-point k-mesh for the density of states): 22 s on 16 vCPUs (AMD EPYC).", "Together these used 37 vCPU-minutes."]}}